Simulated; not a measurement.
{"formula": "Ca8Cr3N8", "space_group": "C2/m", "property": "magnetic ground state among collinear orders", "method": {"name": "r²SCAN", "program": "dft", "known_error": "On metals of V to Ni other than oxides and halides in our tests, it told rightly whether a magnet has a net moment or is an antiferromagnet in 82 of 96, made strong magnets' net moments 14% too large on average, and gave moments to 13 of 22 that have no magnetic order. Its competing phases and elements may have used any of our builds. Put on one zero, their energies agreed within 0.13 meV per atom in nine of ten, but about one magnetic run in fifty ended in another state."}, "notes": ["The moments are spins alone, and a site's is that within a sphere whose radius is about 0.4 of its atom's shortest bond.", "A label such as Ca4 counts that element's sites, in the structure's order.", "The polarisation is averaged over about 0.1 eV, and is negative since it favours the spin of the negative moments.", "r²SCAN can give a metal moments that are too large, or that the real one lacks, and can choose the wrong order.", "r²SCAN puts the magnetic metals Cr, Fe and Co too low in energy beside many of their compounds, so this crystal's energy above the hull may be too high."], "caution": "Some of these results are doubtful; see the notes after them.", "values": {"magnetic_order": "ferrimagnetic", "kind_of_order_is_decided_in_this_method": true, "net_moment_μB_per_formula_unit": 0.0, "site_moments_μB": {"Ca4": -0.03, "Cr1": 1.18, "Cr2": -0.28, "N1": -0.11}, "spin_polarisation_at_fermi_level_percent": -99, "whole_band_gap_of_the_insulating_spin_eV": 1.46, "list_of_orders": [{"order": "parallel spins on Cr1 with Cr2 opposed", "energy_meV_per_magnetic_atom": -23}, {"order": "spins opposed in all of the Cr2–Cr2 pairs at 4.86 Å, all of the Cr1–Cr2 pairs at 5.11 Å and none at 5.35 Å", "energy_meV_per_magnetic_atom": -1.9}, {"order": "spins opposed in half of the Cr2–Cr2 pairs at 4.86 Å, none of the Cr1–Cr2 pairs at 5.11 Å and all at 5.35 Å", "energy_meV_per_magnetic_atom": -0.8}, {"order": "parallel spins", "energy_meV_per_magnetic_atom": 0}]}, "structure": {"cell": {"a": 17.868, "b": 4.975, "c": 7.206, "beta": 106.92}, "sites": [["Ca", "4i", 0.0957, 0, 0.4576], ["Ca", "4i", 0.1672, 0, 0.9672], ["Ca", "4i", 0.3055, 0, 0.7011], ["Ca", "4i", 0.4706, 0, 0.2395], ["Cr", "2a", 0, 0, 0], ["Cr", "4i", 0.3114, 0, 0.2956], ["N", "4i", 0.0278, 0, 0.7824], ["N", "4i", 0.2198, 0, 0.3286], ["N", "4i", 0.3206, 0, 0.0666], ["N", "4i", 0.3962, 0, 0.4937]], "relaxed_in": "r²SCAN", "starting_structure": "a calculated one from the Alexandria database"}, "ground_state": {"method": "r²SCAN", "program": "dft", "energy_above_hull_meV_per_atom": 57}, "notes_on_the_results": {"notes": ["By their coarse meshes of k-points, the list's energies can be several meV off.", "This is the lowest state found from 21 collinear starts. The list's distances and energies, per magnetic atom, are from rougher runs with fewer k-points, on the structure relaxed from parallel spins. With the two compared states relaxed and with the full k-points, the best other state whose large spins aren't parallel lies 17.9 meV per magnetic atom higher. The list leaves out further states, from +6.2 up. The atoms that count as magnetic here are 1/3 of the Cr.", "It is a half-metal, with its gap in the spin of the positive moments.", "Without a U, r²SCAN may turn an insulating nitride with moments into a metal: in our tests HSE06 opened a gap of over 0.3 eV in 12 of 40 such metals."]}}